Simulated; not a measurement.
{"material": "amorphous SiO₂/largely crystalline HfO₂ with an oxide layer of 75% B and 25% Li", "family": "dipole layers between amorphous silica and largely crystalline hafnia", "design": {"dopant": "Li", "codopant": "B", "share": 75}, "added_cations_1e14_per_cm2": {"B": 5.44, "Li": 1.81}, "method": "Learned potentials made this structure. NEP89 quenched the two films, and PET-MAD relaxed them, and then, with every mass set to 25 u, melted the middle of the stack at 5000 K, held it at 3200 K for 4.5 ps, cooled it to 1400 K in 9 ps and then to 100 K, and relaxed it. r²SCAN at 500 eV (PAW, Γ point, dipole correction) then relaxed it for up to 12 steps, towards 0.12 eV/Å. Atoms tagged 0 stayed where the potentials put them, and those tagged 2 moved as one body. The undoped stacks' and crystalline oxides' values were calculated beforehand in the DFT code, with the same PAW files. A threshold shift is the vacuum step of a blank, which is the same stack with a layer of HfO₂, less this stack's.", "check_against_measurements": "This method missed its check: for six elements, differences between mean shifts were 0.32 V off, where 0.25 was allowed and predicting no change gives 0.44. That supports a large change's direction, and not its size. The other quantities are unchecked. No measured shift was compared for B. No measured shift was compared for Li.", "limits": "There is no silicon channel, gate metal or fixed charge, and the layer was put at the interface by hand. The potentials have no explicit long-range electrostatics. PET-MAD's energies favour large dipoles more than r²SCAN's do, so it probably exaggerates differences between layers. The slab's free faces can set its gap. The melt's height is fixed by an assumed volume for each oxide, which the added thickness mostly repeats.", "note": "This is one small glass. Its step scatters from glass to glass by 0.6 to 1.2 V, depending on the layer, so only the mean of many is a prediction. A state's shares are as the DFT code divides it among the atoms, and another division would give other shares.", "zero_of_the_shifts": "The blank only adds HfO₂ to HfO₂, which should shift nothing, yet its vacuum step lies 0.26 ± 0.05 V from that of the stack with no layer, for an unknown cause. So the zero of these shifts is unsure by about that much, and those from the blank were mostly more negative than the measured ones.", "threshold_shift_of_all_cells_V": {"mean": -0.619, "standard_error": 0.096, "cells": 128, "mean_from_the_stack_with_no_layer": -0.355}, "r2SCAN": {"vacuum_step_hafnia_less_silica_eV": -0.325, "slab_gap_eV": 4.013, "highest_filled_state_shares": {"O": 0.94, "Si": 0.0, "Hf": 0.03, "B": 0.02, "Li": 0.0}, "lowest_empty_state_shares": {"O": 0.67, "Si": 0.31, "Hf": 0.0, "B": 0.0, "Li": 0.02}, "threshold_shift_V": -1.679, "largest_force_left_eV_per_angstrom": 0.079, "dopants": {"B": {"effective_coordination_number": 2.8, "oxygen_bond_angstrom": 1.355, "share_of_its_oxygens_on_Si": 0.2, "share_of_its_oxygens_on_Hf": 0.67}, "Li": {"effective_coordination_number": 2.92, "oxygen_bond_angstrom": 1.979, "share_of_its_oxygens_on_Si": 0.67, "share_of_its_oxygens_on_Hf": 0.33}}, "Si_O_Si_bridges": 46, "oxygens_on_one_Si": 4, "O_O_bonds": 0}, "structure_from_the_learned_potentials": {"cell_angstrom": [10.5, 10.5, 29.0], "elements": "O O Si O Si Si Si O O O O Si O O O O O O O Si O Si O Si O Si Si O O Si O Si O O O O O Si O O Si O Si Si O O Si O O O O Si Si O O O Si O Si O O O O O O O O Si O Si Si O Hf O O Hf O Hf O O Hf O Hf O O O O O Hf Hf O O Hf O O O O Hf O O Hf O O O O O O O Hf Hf O O O O Hf O Hf O Hf Hf O O Hf Hf Hf O O Hf O O Hf O Hf O O O O Hf O Hf O O O O B O O O Li O B B Li O O O O O O B B B", "tags": "011100011011011010010101011011011011110001000101111110110001100010011101221111111222212112211211212112111122122121222221122211212222211122112121111111111111111111", "positions_angstrom": [[1.367, 3.552, 9.233], [1.377, 5.374, 11.259], [6.741, 5.096, 9.72], [5.072, 4.405, 13.045], [2.68, 0.043, 7.438], [1.785, 3.06, 7.737], [7.221, 2.867, 6.122], [4.654, 9.853, 12.901], [9.025, 9.612, 11.09], [1.906, 1.447, 7.67], [6.812, 8.446, 11.503], [3.945, 8.466, 12.516], [5.672, 4.278, 8.825], [0.246, 9.169, 14.302], [4.981, 7.262, 12.855], [3.459, 10.0, 8.784], [2.746, 3.308, 13.637], [0.466, 3.497, 6.812], [2.461, 7.602, 8.764], [1.208, 2.824, 13.505], [6.526, 1.433, 5.721], [1.306, 7.921, 14.276], [8.234, 2.994, 7.474], [7.492, 9.75, 10.808], [9.153, 5.465, 6.744], [6.274, 6.935, 11.943], [7.765, 1.367, 12.965], [6.089, 9.77, 6.955], [7.183, 0.756, 11.47], [4.969, 0.807, 13.514], [8.081, 5.749, 9.063], [10.5, 9.058, 11.023], [0.898, 2.889, 11.872], [5.876, 3.805, 6.335], [1.04, 1.276, 13.97], [10.428, 7.493, 11.39], [5.921, 6.221, 10.529], [1.713, 3.841, 10.81], [10.291, 7.312, 8.057], [7.688, 7.738, 7.532], [4.943, 3.433, 7.646], [9.12, 0.6, 13.352], [8.811, 6.591, 7.865], [9.366, 3.856, 6.592], [3.839, 0.305, 6.29], [3.692, 8.444, 10.916], [5.399, 0.698, 6.687], [3.31, 3.635, 11.053], [9.497, 5.033, 12.114], [5.114, 6.469, 16.211], [2.595, 8.234, 13.342], [0.22, 6.092, 12.144], [7.983, 4.484, 12.262], [5.242, 8.067, 8.745], [7.293, 4.023, 10.821], [0.24, 3.755, 14.379], [3.756, 8.474, 9.316], [8.5, 3.417, 5.202], [6.584, 8.789, 8.122], [4.652, 1.903, 12.344], [0.655, 6.559, 13.654], [1.533, 9.385, 7.142], [3.312, 3.668, 7.435], [7.314, 9.8, 9.171], [6.536, 0.961, 13.931], [0.505, 9.265, 9.534], [5.182, 1.82, 7.877], [0.155, 0.048, 13.439], [7.957, 2.993, 12.952], [3.971, 3.423, 12.561], [1.046, 8.33, 8.32], [0.786, 10.063, 12.009], [8.455, 9.603, 22.263], [4.957, 0.539, 23.79], [1.501, 1.55, 20.125], [1.48, 0.061, 18.706], [1.574, 9.286, 20.196], [4.755, 5.093, 18.132], [8.548, 9.27, 20.186], [2.602, 9.906, 15.766], [10.1, 2.661, 19.695], [10.203, 5.471, 21.982], [1.451, 4.352, 22.267], [3.205, 0.215, 21.979], [3.204, 5.462, 21.972], [7.536, 6.99, 16.562], [10.205, 0.22, 21.971], [6.764, 4.687, 18.35], [1.556, 5.22, 18.302], [6.705, 6.938, 23.364], [1.453, 0.537, 23.792], [3.159, 6.36, 18.059], [5.192, 0.292, 18.428], [1.45, 2.979, 23.741], [9.42, 5.151, 15.773], [10.28, 9.162, 18.226], [4.95, 2.981, 23.745], [8.554, 5.397, 17.565], [3.203, 2.937, 21.785], [6.864, 9.568, 18.256], [6.767, 3.036, 19.667], [8.452, 5.791, 23.798], [8.441, 1.162, 16.734], [1.095, 4.508, 16.49], [3.156, 3.82, 18.28], [8.225, 6.885, 19.271], [10.204, 8.194, 21.784], [6.704, 8.192, 21.78], [6.727, 8.11, 19.689], [10.205, 6.941, 23.369], [4.954, 5.789, 23.786], [5.16, 6.872, 19.35], [10.205, 2.944, 21.784], [8.246, 1.5, 19.666], [3.205, 6.936, 23.36], [3.204, 8.188, 21.776], [10.206, 1.687, 23.365], [6.706, 0.22, 21.973], [6.705, 1.685, 23.369], [3.303, 2.505, 19.756], [10.26, 6.164, 18.226], [8.456, 0.537, 23.791], [1.454, 9.602, 22.262], [3.205, 1.686, 23.369], [10.131, 7.733, 19.639], [6.074, 2.142, 17.789], [8.454, 8.233, 23.737], [3.208, 7.804, 19.573], [4.954, 8.23, 23.734], [8.456, 2.979, 23.739], [4.954, 4.348, 22.266], [6.705, 5.467, 21.975], [8.455, 4.354, 22.269], [10.437, 1.208, 18.284], [4.822, 10.167, 16.562], [1.129, 4.071, 19.941], [1.456, 8.231, 23.735], [4.956, 9.602, 22.263], [3.248, 0.963, 18.333], [8.72, 0.013, 18.368], [1.456, 5.79, 23.793], [9.097, 3.314, 17.737], [6.699, 2.94, 21.788], [1.488, 6.785, 19.889], [0.096, 4.504, 15.562], [5.124, 3.866, 16.419], [7.274, 5.909, 12.723], [4.93, 4.13, 20.086], [4.874, 4.889, 14.815], [7.394, 3.194, 16.113], [2.359, 8.759, 16.5], [8.388, 2.496, 16.829], [6.013, 2.285, 10.88], [4.818, 9.355, 19.971], [8.54, 4.026, 20.2], [5.135, 1.603, 20.014], [2.58, 8.836, 17.852], [4.021, 1.014, 14.791], [1.78, 7.707, 15.838], [6.316, 6.815, 16.308], [3.834, 0.044, 15.749], [6.152, 3.056, 16.705]]}, "structure_after_r2SCAN": {"cell_angstrom": [10.5, 10.5, 29.0], "elements": "O O Si O Si Si Si O O O O Si O O O O O O O Si O Si O Si O Si Si O O Si O Si O O O O O Si O O Si O Si Si O O Si O O O O Si Si O O O Si O Si O O O O O O O O Si O Si Si O Hf O O Hf O Hf O O Hf O Hf O O O O O Hf Hf O O Hf O O O O Hf O O Hf O O O O O O O Hf Hf O O O O Hf O Hf O Hf Hf O O Hf Hf Hf O O Hf O O Hf O Hf O O O O Hf O Hf O O O O B O O O Li O B B Li O O O O O O B B B", "tags": "011100011011011010010101011011011011110001000101111110110001100010011101221111111222212112211211212112111122122121222221122211212222211122112121111111111111111111", "positions_angstrom": [[1.367, 3.552, 9.233], [1.506, 5.256, 11.316], [6.76, 5.063, 9.719], [5.205, 4.284, 12.932], [2.68, 0.043, 7.438], [1.785, 3.06, 7.737], [7.221, 2.867, 6.122], [4.759, 9.758, 12.895], [9.036, 9.403, 11.114], [1.906, 1.447, 7.67], [6.795, 8.39, 11.466], [4.003, 8.402, 12.505], [5.672, 4.278, 8.825], [0.322, 9.073, 14.334], [5.014, 7.177, 12.841], [3.459, 10.0, 8.784], [2.866, 3.2, 13.565], [0.466, 3.497, 6.812], [2.461, 7.602, 8.764], [1.336, 2.687, 13.446], [6.526, 1.433, 5.721], [1.383, 7.823, 14.256], [8.234, 2.994, 7.474], [7.529, 9.681, 10.806], [9.153, 5.465, 6.744], [6.308, 6.873, 11.931], [7.861, 1.3, 12.977], [6.089, 9.77, 6.955], [7.302, 0.692, 11.474], [5.053, 0.714, 13.509], [8.081, 5.749, 9.063], [10.544, 8.961, 11.023], [1.012, 2.735, 11.817], [5.876, 3.805, 6.335], [1.172, 1.154, 13.954], [10.579, 7.38, 11.307], [5.924, 6.164, 10.527], [1.802, 3.743, 10.8], [10.291, 7.312, 8.057], [7.688, 7.738, 7.532], [4.943, 3.433, 7.646], [9.213, 0.535, 13.372], [8.811, 6.591, 7.865], [9.366, 3.856, 6.592], [3.839, 0.305, 6.29], [3.721, 8.426, 10.91], [5.399, 0.698, 6.687], [3.404, 3.511, 10.982], [9.572, 4.964, 12.041], [5.37, 6.189, 16.066], [2.636, 8.192, 13.298], [0.315, 6.0, 12.121], [8.058, 4.426, 12.221], [5.242, 8.067, 8.745], [7.36, 3.977, 10.777], [0.346, 3.639, 14.256], [3.756, 8.474, 9.316], [8.5, 3.417, 5.202], [6.584, 8.789, 8.122], [4.748, 1.784, 12.311], [0.705, 6.485, 13.627], [1.533, 9.385, 7.142], [3.312, 3.668, 7.435], [7.314, 9.8, 9.171], [6.619, 0.891, 13.921], [0.505, 9.265, 9.534], [5.182, 1.82, 7.877], [0.235, -0.051, 13.464], [8.032, 2.927, 12.897], [4.08, 3.307, 12.486], [1.046, 8.33, 8.32], [0.812, 9.964, 12.015], [8.698, 9.223, 22.136], [5.2, 0.158, 23.663], [1.744, 1.183, 20.018], [1.725, -0.27, 18.603], [1.783, 8.911, 20.065], [4.993, 4.738, 18.02], [8.797, 8.928, 20.043], [2.717, 9.744, 15.782], [10.342, 2.305, 19.574], [10.445, 5.091, 21.854], [1.693, 3.972, 22.14], [3.448, -0.165, 21.851], [3.446, 5.082, 21.845], [7.756, 6.719, 16.597], [10.448, -0.16, 21.843], [6.991, 4.317, 18.241], [1.808, 4.89, 18.195], [6.947, 6.558, 23.236], [1.695, 0.157, 23.664], [3.416, 6.021, 17.92], [5.432, -0.048, 18.282], [1.693, 2.599, 23.614], [9.583, 4.946, 15.74], [10.534, 8.812, 18.082], [5.192, 2.6, 23.618], [8.785, 5.079, 17.571], [3.445, 2.556, 21.658], [7.098, 9.236, 18.115], [7.006, 2.66, 19.544], [8.694, 5.411, 23.67], [8.704, 0.828, 16.587], [1.288, 4.249, 16.368], [3.395, 3.474, 18.139], [8.478, 6.527, 19.223], [10.446, 7.814, 21.657], [6.946, 7.812, 21.653], [6.98, 7.774, 19.562], [10.447, 6.561, 23.242], [5.197, 5.409, 23.659], [5.425, 6.515, 19.224], [10.448, 2.564, 21.656], [8.479, 1.145, 19.513], [3.447, 6.556, 23.233], [3.447, 7.808, 21.649], [10.448, 1.307, 23.238], [6.948, -0.161, 21.846], [6.948, 1.305, 23.241], [3.543, 2.161, 19.626], [10.518, 5.841, 18.162], [8.698, 0.157, 23.664], [1.696, 9.222, 22.135], [3.447, 1.305, 23.242], [10.414, 7.407, 19.53], [6.296, 1.81, 17.642], [8.696, 7.852, 23.61], [3.48, 7.444, 19.458], [5.196, 7.85, 23.607], [8.699, 2.599, 23.612], [5.196, 3.967, 22.139], [6.948, 5.087, 21.848], [8.697, 3.974, 22.142], [10.672, 0.855, 18.174], [5.01, 9.908, 16.389], [1.384, 3.698, 19.809], [1.699, 7.851, 23.608], [5.198, 9.221, 22.135], [3.49, 0.632, 18.224], [8.968, -0.34, 18.21], [1.699, 5.41, 23.665], [9.346, 2.978, 17.613], [6.942, 2.56, 21.661], [1.771, 6.423, 19.774], [0.252, 4.312, 15.487], [5.389, 3.561, 16.271], [7.355, 5.862, 12.676], [5.155, 3.763, 19.954], [5.11, 4.674, 14.747], [7.649, 2.855, 15.983], [2.56, 8.532, 16.444], [8.644, 2.164, 16.7], [6.2, 2.253, 10.919], [5.07, 8.997, 19.845], [8.784, 3.672, 20.06], [5.384, 1.238, 19.877], [2.881, 8.518, 17.769], [4.089, 0.89, 14.779], [1.938, 7.522, 15.765], [6.561, 6.535, 16.252], [3.963, -0.135, 15.698], [6.406, 2.733, 16.565]]}, "run_times": ["melt and quench of 2 cells with the learned potential PET-MAD, 64 runs (162 atoms): 2,270 to 5,914 s each on 4 vCPUs (AMD EPYC, Intel Xeon).", "r²SCAN relaxation, 128 runs (162 atoms): 100 to 643 s each on 16 vCPUs (AMD EPYC, Intel Xeon).", "HSE06 single point, 4 runs (162 atoms): 391 to 588 s each on 16 vCPUs (AMD EPYC)."]}